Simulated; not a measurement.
{"formula": "Ac3SiSe2", "space_group": "Immm", "property": "optical response and colour of a metal", "method": {"name": "r²SCAN+rVV10", "program": "dft", "known_error": "In our tests on 21 metals, its reflectance near 633 nm missed the measured one by 4 percentage points in the median, but by 19 to 28 in copper, TiN and AuAl₂, and in an earlier test by 38 in VN."}, "notes": ["The spectrum is that of independent particles, without local fields or spin–orbit coupling. The free electrons' damping isn't calculated, but taken as 0.1 eV. The transitions between bands are smeared by 0.1 eV, and their lifetimes, which would smooth peaks and dips, are left out.", "A reflectance is a flat surface's at normal incidence, and the colour is that of its mirror reflection in daylight. They and ε are means over polarisations. The film is free-standing and has that mean ε, and the sunlight is AM1.5G. The sphere is far smaller than the wavelength, and a value for a range is a mean over photon energy. The dip is the lowest clear local minimum from 390 to 750 nm, and its place is only rough.", "The lowest plasmon is taken as the first energy at which ε₁ rises through zero with an ε₂ under 2, or under 5 if that zero is sharp. The strongest peak of energy loss can lie far higher. Over 8 eV ε₁ often grazes zero, so the plasmon can be many eV wide, and another zero could have counted. Its energy hasn't been tested against measurement."], "values": {"unscreened_plasma_energy_of_free_electrons_eV": 3.47, "least_unscreened_plasma_energy_over_polarisations_eV": 3.36, "polarisation_of_plasmon_and_onset": "none, as they are those of the mean ε", "lowest_plasmon_eV": 12.0, "interband_onset_eV": null, "reflectance_percent": {"450 nm": 26, "550 nm": 24, "633 nm": 24, "650 nm": 25}, "permittivity_at_633_nm": {"ε1": 4.0, "ε2": 5.1}, "dip_in_reflectance": {"wavelength_nm": 580, "reflectance_percent": 23}, "interband_ε2": {"0.5 eV": 4.3, "0.75 eV": 1.3, "1 eV": 2.5, "1.25 eV": 5.0, "1.5 eV": 5.8, "2 eV": 4.8, "3 eV": 5.5, "5 eV": 7.2}, "colour_CIELAB": {"L*": 56, "a*": 0, "b*": -3, "C*": 3}, "sunlight_absorbed_by_an_opaque_piece_percent": 67, "daylight_through_a_10_nm_film_percent": 60, "width_of_hyperbolic_range_eV": 0.0, "absorption_of_a_small_sphere_in_water_um2_per_um3": {"400 to 700 nm": 14, "700 to 1350 nm": 13}, "mean_interband_ε2_from_800_to_2500_nm": 3.4}, "structure": {"cell": {"a": 4.531, "b": 6.357, "c": 13.543}, "sites": [["Ac", "2a", 0, 0, 0], ["Ac", "4i", 0, 0, 0.3404], ["Si", "2d", 0.5, 0, 0.5], ["Se", "4j", 0.5, 0, 0.1677]], "relaxed_in": "r²SCAN+rVV10", "starting_structure": "a calculated one from the Alexandria database"}, "ground_state": {"method": "r²SCAN+rVV10", "program": "dft", "energy_above_hull_meV_per_atom": 0, "magnetic_order": "none"}, "notes_on_the_results": {"notes": ["The free electrons' plasma energy is 3.47 eV (3.4 along a, 3.6 along b and 3.4 along c). The mean ε₁ first rises through zero at 1.03 eV, but with an ε₂ of 4.0 that is too damped to count as a plasmon. With such a loss a zero counts only if its width is under a fifth of its energy, and this one's width is 0.32 eV. The lowest zero that is sharp, or has little loss, is the plasmon at 12.00 eV.", "Up to 8 eV, the mean ε₂ of the transitions between bands has local peaks of 6.1 at 1.6 eV and 7.5 at 4.8 eV. It is already over 1 at 0.3 eV, the lowest energy that is looked at, so no onset is given. A clear window, in which it stays under 1 just above the plasmon, is looked for only where the plasmon lies under 5 eV.", "At 633 nm, depending on the polarisation, it reflects 21% along a, 26% along b and 25% along c, a contrast of 5 points.", "Between 0.5 and 5 eV, a small sphere of it in water absorbs with its most prominent peak at 0.93 eV, where its cross-section for each volume is 29 μm² per μm³ and ε is −3.6 + 3.0i for the polarisation that absorbs most. By 5 eV that cross-section has risen further, to 39. The sphere's plasmon needs ε₁ near −3.5 and a small ε₂.", "From 6.70 eV to 6.94 eV, ε₁ is negative for one polarisation and positive for another, and that is the widest of several such stretches. But to count as hyperbolic it has to be larger in size than ε₂ in both, and no such range is 0.05 eV wide. Within that stretch it comes nearest at 6.77 eV, where ε is −0.29 + 6.2i along a, −0.04 + 7.8i along b and 0.25 + 5.9i along c."]}, "run_times": {"this_property": ["r²SCAN+rVV10 single point with independent-particle optics (6 atoms, 320 k-points, 89 empty bands, k·p interpolation between the k-points): 63 min on 4 vCPUs (Intel Xeon)."]}}